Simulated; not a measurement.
{"material": "amorphous SiO₂/largely crystalline HfO₂ with an oxide layer of 75% Tc and 25% Be", "family": "dipole layers between amorphous silica and largely crystalline hafnia", "design": {"dopant": "Be", "codopant": "Tc", "share": 75}, "added_cations_1e14_per_cm2": {"Be": 1.81, "Tc": 5.44}, "method": "Learned potentials made this structure. NEP89 quenched the two films, and PET-MAD relaxed them, and then, with every mass set to 25 u, melted the middle of the stack at 5000 K, held it at 3200 K for 4.5 ps, cooled it to 1400 K in 9 ps and then to 100 K, and relaxed it. r²SCAN at 500 eV (PAW, Γ point, dipole correction) then relaxed it for up to 12 steps, towards 0.12 eV/Å. Atoms tagged 0 stayed where the potentials put them, and those tagged 2 moved as one body. The undoped stacks' and crystalline oxides' values were calculated beforehand in the DFT code, with the same PAW files. A threshold shift is the vacuum step of a blank, which is the same stack with a layer of HfO₂, less this stack's. In trials with Tc alone, no chain of bonds joined the silica to the hafnia in 8 of 11 cells. The shift of such a cell is that of two separate faces with the oxide between them, and not of a bonded gate stack.", "check_against_measurements": "This method missed its check: for six elements, differences between mean shifts were 0.32 V off, where 0.25 was allowed and predicting no change gives 0.44. That supports a large change's direction, and not its size. The other quantities are unchecked. No measured shift was compared for Be. No measured shift was compared for Tc.", "limits": "There is no silicon channel, gate metal or fixed charge, and the layer was put at the interface by hand. The potentials have no explicit long-range electrostatics. PET-MAD's energies favour large dipoles more than r²SCAN's do, so it probably exaggerates differences between layers. The slab's free faces can set its gap. The melt's height is fixed by an assumed volume for each oxide, which the added thickness mostly repeats.", "note": "This is one small glass. Its step scatters from glass to glass by 0.6 to 1.2 V, depending on the layer, so only the mean of many is a prediction. A state's shares are as the DFT code divides it among the atoms, and another division would give other shares.", "zero_of_the_shifts": "The blank only adds HfO₂ to HfO₂, which should shift nothing, yet its vacuum step lies 0.26 ± 0.05 V from that of the stack with no layer, for an unknown cause. So the zero of these shifts is unsure by about that much, and those from the blank were mostly more negative than the measured ones.", "r2SCAN": {"vacuum_step_hafnia_less_silica_eV": -2.151, "slab_gap_eV": 1.726, "highest_filled_state_shares": {"O": 0.95, "Si": 0.04, "Hf": 0.0, "Tc": 0.0, "Be": 0.01}, "lowest_empty_state_shares": {"O": 0.49, "Si": 0.0, "Hf": 0.02, "Tc": 0.49, "Be": 0.0}, "threshold_shift_V": 0.223, "largest_force_left_eV_per_angstrom": 1.182, "dopants": {"Be": {"effective_coordination_number": 3.31, "oxygen_bond_angstrom": 1.596, "share_of_its_oxygens_on_Si": 0.5, "share_of_its_oxygens_on_Hf": 0.0}, "Tc": {"effective_coordination_number": 3.83, "oxygen_bond_angstrom": 1.71, "share_of_its_oxygens_on_Si": 0.08, "share_of_its_oxygens_on_Hf": 0.25}}, "Si_O_Si_bridges": 44, "oxygens_on_one_Si": 8, "O_O_bonds": 0}, "structure_from_the_learned_potentials": {"cell_angstrom": [10.5, 10.5, 31.0], "elements": "O O O O Si O O Si Si Si O O Si O O O O Si Si O O O O O Si Si O Si O O O O O Si Si Si O Si Si Si Si O O O O O O Si O O O O O O O O O O Si Si Si O O Si O O Si O O O Si O O O O O Hf O O Hf O O O O Hf O O O O O O O Hf O Hf O Hf O O Hf O O Hf Hf Hf Hf O Hf Hf O O Hf O O Hf O O O O O O Hf Hf O Hf O O O O O Hf Hf Hf O O Hf O Hf O O Hf O O O O O O O O O O O O Tc O O Tc O O Tc O Tc O Tc O O O O O Be Tc O Be O O", "tags": "1011010000011000100100010110010101111111100011011001010111101110100100012111122221221221111122111222111211122112121221212111211212122222122112221111111111111111111111111111111", "positions_angstrom": [[3.606, 6.719, 12.242], [8.428, 9.501, 7.299], [1.2, 2.442, 9.541], [9.701, 4.01, 18.27], [6.46, 1.243, 5.823], [7.078, 6.498, 11.452], [7.334, 5.438, 5.54], [0.918, 10.482, 6.337], [5.293, 10.36, 8.068], [8.407, 6.592, 5.998], [3.147, 2.494, 5.906], [9.152, 5.149, 12.421], [6.56, 7.86, 10.816], [2.041, 4.934, 5.876], [6.105, 4.55, 7.79], [6.341, 0.931, 7.415], [5.171, 10.403, 9.654], [0.314, 2.493, 8.15], [7.405, 8.448, 7.995], [1.882, 9.862, 9.942], [0.814, 1.424, 7.06], [8.409, 8.034, 5.168], [5.873, 8.886, 7.606], [4.502, 5.128, 10.068], [0.693, 5.272, 6.744], [5.306, 10.391, 11.276], [5.664, 1.393, 11.793], [3.574, 0.929, 5.951], [9.287, 2.164, 8.543], [5.344, 2.772, 9.563], [3.861, 0.274, 7.427], [3.83, 10.058, 11.836], [2.281, 0.068, 5.439], [0.548, 9.428, 9.126], [2.196, 7.296, 12.818], [0.169, 5.043, 11.827], [8.969, 7.71, 13.166], [0.982, 6.592, 9.486], [9.019, 1.24, 9.846], [6.646, 5.764, 18.871], [2.269, 10.079, 11.502], [7.872, 6.982, 7.49], [10.147, 10.115, 5.389], [5.003, 0.852, 5.153], [6.332, 9.206, 11.749], [0.13, 7.945, 9.597], [0.218, 3.897, 7.409], [6.426, 2.4, 10.746], [1.66, 1.049, 11.864], [9.927, 5.966, 5.973], [1.153, 6.205, 7.972], [5.044, 7.621, 10.21], [7.592, 0.254, 5.163], [1.723, 8.769, 12.341], [3.555, 4.084, 7.917], [7.458, 1.289, 10.097], [2.476, 6.844, 10.026], [7.097, 3.72, 11.319], [0.809, 2.228, 11.138], [6.264, 4.364, 6.158], [3.945, 6.535, 10.624], [9.787, 10.343, 9.546], [0.171, 5.425, 10.256], [4.898, 4.13, 8.83], [9.738, 1.864, 11.159], [6.743, 2.852, 5.708], [3.355, 4.049, 6.291], [0.931, 3.619, 11.975], [0.94, 9.397, 7.541], [4.732, 4.597, 5.603], [8.635, 9.6, 5.69], [7.506, 8.392, 9.598], [4.508, 9.592, 24.032], [3.782, 8.081, 18.379], [5.768, 7.838, 22.106], [5.804, 4.499, 21.668], [9.62, 4.266, 20.472], [7.277, 0.845, 25.791], [1.979, 9.59, 23.825], [0.737, 2.592, 25.414], [7.277, 7.848, 25.803], [6.73, 3.682, 15.921], [7.276, 4.341, 25.798], [4.834, 4.346, 25.84], [4.29, 0.834, 20.516], [4.833, 7.84, 25.842], [4.512, 2.594, 24.026], [5.989, 6.887, 19.851], [8.333, 0.734, 22.153], [8.656, 0.043, 13.381], [3.773, 9.56, 16.033], [1.034, 6.973, 17.064], [5.982, 2.592, 25.42], [9.755, 9.591, 24.034], [4.301, 4.152, 20.307], [7.878, 10.168, 19.833], [6.889, 2.612, 21.714], [4.835, 0.844, 25.842], [7.228, 6.101, 23.842], [5.98, 9.592, 25.423], [3.121, 4.285, 22.161], [8.03, 0.115, 16.932], [9.63, 0.964, 20.53], [0.732, 6.092, 25.416], [1.73, 2.613, 21.737], [1.585, 9.587, 21.764], [0.565, 0.874, 21.992], [3.394, 7.842, 24.311], [5.976, 6.093, 25.423], [3.071, 7.827, 22.179], [8.354, 4.48, 22.168], [8.641, 7.844, 24.325], [0.01, 9.581, 20.295], [7.226, 9.594, 23.838], [6.931, 6.183, 21.745], [4.511, 6.094, 24.023], [10.089, 4.346, 25.845], [7.148, 6.137, 17.341], [2.03, 7.845, 25.789], [3.084, 0.872, 22.182], [9.757, 6.096, 24.03], [1.778, 6.029, 21.695], [6.821, 9.65, 21.755], [0.584, 4.359, 21.957], [3.397, 4.343, 24.308], [5.513, 2.44, 20.229], [5.788, 0.848, 22.076], [1.984, 2.595, 23.825], [8.343, 7.841, 21.802], [2.03, 4.339, 25.782], [4.243, 7.933, 20.492], [3.399, 0.842, 24.309], [8.645, 4.344, 24.323], [10.09, 0.844, 25.843], [9.759, 2.596, 24.031], [0.735, 9.59, 25.415], [0.598, 7.76, 21.897], [8.647, 0.844, 24.32], [2.03, 0.84, 25.779], [1.654, 9.819, 17.665], [9.754, 7.746, 20.347], [1.981, 6.099, 23.83], [10.088, 7.84, 25.847], [7.232, 2.598, 23.836], [0.326, 2.616, 20.212], [4.116, 0.529, 18.366], [6.302, 8.828, 17.844], [9.984, 9.112, 15.358], [8.991, 8.201, 18.335], [9.986, 6.083, 14.932], [0.235, 6.034, 20.109], [1.567, 2.606, 17.543], [8.308, 2.608, 20.338], [1.097, 6.33, 15.526], [9.852, 1.063, 18.399], [3.275, 6.02, 20.271], [6.566, 5.334, 15.785], [2.206, 7.356, 14.488], [3.018, 2.584, 20.167], [10.393, 2.537, 17.577], [5.412, 9.612, 20.307], [3.321, 9.625, 17.642], [1.789, 4.818, 15.663], [7.8, 9.496, 18.14], [1.052, 6.171, 12.592], [4.958, 5.682, 15.508], [5.532, 4.638, 18.732], [7.237, 8.819, 15.078], [7.481, 5.845, 14.413], [8.911, 6.205, 13.608], [8.695, 9.1, 14.244], [9.865, 2.451, 15.991], [7.659, 5.094, 11.614], [7.995, 5.619, 19.848], [2.892, 9.6, 20.29]]}, "structure_after_r2SCAN": {"cell_angstrom": [10.5, 10.5, 31.0], "elements": "O O O O Si O O Si Si Si O O Si O O O O Si Si O O O O O Si Si O Si O O O O O Si Si Si O Si Si Si Si O O O O O O Si O O O O O O O O O O Si Si Si O O Si O O Si O O O Si O O O O O Hf O O Hf O O O O Hf O O O O O O O Hf O Hf O Hf O O Hf O O Hf Hf Hf Hf O Hf Hf O O Hf O O Hf O O O O O O Hf Hf O Hf O O O O O Hf Hf Hf O O Hf O Hf O O Hf O O O O O O O O O O O O Tc O O Tc O O Tc O Tc O Tc O O O O O Be Tc O Be O O", "tags": "1011010000011000100100010110010101111111100011011001010111101110100100012111122221221221111122111222111211122112121221212111211212122222122112221111111111111111111111111111111", "positions_angstrom": [[3.646, 6.724, 12.214], [8.428, 9.501, 7.299], [1.196, 2.454, 9.548], [9.369, 4.329, 18.222], [6.46, 1.243, 5.823], [7.109, 6.532, 11.478], [7.334, 5.438, 5.54], [0.918, 10.482, 6.337], [5.293, 10.36, 8.068], [8.407, 6.592, 5.998], [3.147, 2.494, 5.906], [9.176, 5.173, 12.456], [6.573, 7.876, 10.811], [2.041, 4.934, 5.876], [6.105, 4.55, 7.79], [6.341, 0.931, 7.415], [5.175, 10.415, 9.654], [0.314, 2.493, 8.15], [7.405, 8.448, 7.995], [1.884, 9.863, 9.945], [0.814, 1.424, 7.06], [8.409, 8.034, 5.168], [5.873, 8.886, 7.606], [4.509, 5.133, 10.061], [0.693, 5.272, 6.744], [5.31, 10.408, 11.269], [5.672, 1.408, 11.794], [3.574, 0.929, 5.951], [9.287, 2.164, 8.543], [5.344, 2.781, 9.577], [3.861, 0.274, 7.427], [3.835, 10.068, 11.831], [2.281, 0.068, 5.439], [0.549, 9.433, 9.122], [2.25, 7.301, 12.797], [0.193, 5.056, 11.849], [8.878, 7.697, 13.425], [0.991, 6.603, 9.481], [9.024, 1.242, 9.844], [6.34, 6.049, 18.815], [2.274, 10.088, 11.498], [7.872, 6.982, 7.49], [10.147, 10.115, 5.389], [5.003, 0.852, 5.153], [6.326, 9.216, 11.748], [0.138, 7.952, 9.605], [0.218, 3.897, 7.409], [6.437, 2.416, 10.747], [1.66, 1.053, 11.87], [9.927, 5.966, 5.973], [1.153, 6.205, 7.972], [5.067, 7.626, 10.182], [7.592, 0.254, 5.163], [1.743, 8.77, 12.349], [3.555, 4.084, 7.917], [7.466, 1.3, 10.109], [2.487, 6.86, 10.024], [7.112, 3.735, 11.329], [0.81, 2.235, 11.141], [6.264, 4.364, 6.158], [3.966, 6.546, 10.596], [9.79, 10.346, 9.549], [0.196, 5.449, 10.288], [4.898, 4.13, 8.83], [9.742, 1.858, 11.165], [6.743, 2.852, 5.708], [3.355, 4.049, 6.291], [0.931, 3.622, 11.989], [0.94, 9.397, 7.541], [4.732, 4.597, 5.603], [8.635, 9.6, 5.69], [7.521, 8.405, 9.599], [4.187, 9.897, 23.963], [3.535, 8.425, 18.281], [5.454, 8.141, 22.023], [5.488, 4.815, 21.606], [9.315, 4.582, 20.425], [6.956, 1.151, 25.722], [1.658, 9.895, 23.757], [0.416, 2.897, 25.345], [6.956, 8.153, 25.734], [6.499, 3.742, 16.091], [6.956, 4.646, 25.729], [4.513, 4.651, 25.771], [4.005, 1.14, 20.449], [4.512, 8.145, 25.774], [4.191, 2.899, 23.958], [5.7, 7.201, 19.762], [8.035, 1.021, 22.066], [8.952, -0.029, 13.89], [3.524, 9.922, 15.938], [1.368, 6.535, 16.987], [5.661, 2.898, 25.351], [9.434, 9.897, 23.966], [3.986, 4.461, 20.249], [7.634, 10.382, 19.706], [6.59, 2.92, 21.643], [4.514, 1.15, 25.774], [6.907, 6.406, 23.774], [5.66, 9.897, 25.355], [2.814, 4.597, 22.092], [7.774, 0.511, 16.911], [9.339, 1.265, 20.448], [0.411, 6.398, 25.347], [1.422, 2.923, 21.67], [1.303, 9.91, 21.691], [0.257, 1.194, 21.925], [3.073, 8.148, 24.242], [5.655, 6.398, 25.355], [2.772, 8.142, 22.106], [8.039, 4.768, 22.11], [8.32, 8.149, 24.256], [-0.245, 9.904, 20.236], [6.906, 9.899, 23.77], [6.615, 6.49, 21.68], [4.19, 6.4, 23.955], [9.768, 4.651, 25.776], [6.892, 6.342, 17.275], [1.709, 8.151, 25.721], [2.779, 1.169, 22.112], [9.436, 6.401, 23.962], [1.466, 6.35, 21.624], [6.532, 9.947, 21.663], [0.28, 4.674, 21.908], [3.076, 4.649, 24.239], [5.211, 2.762, 20.173], [5.494, 1.145, 21.996], [1.663, 2.9, 23.757], [8.038, 8.142, 21.759], [1.709, 4.645, 25.714], [3.952, 8.244, 20.408], [3.078, 1.148, 24.24], [8.324, 4.65, 24.254], [9.769, 1.149, 25.774], [9.438, 2.901, 23.962], [0.414, 9.895, 25.346], [0.304, 8.083, 21.851], [8.326, 1.149, 24.251], [1.709, 1.146, 25.71], [1.384, 10.124, 17.566], [9.461, 8.089, 20.308], [1.66, 6.404, 23.761], [9.767, 8.146, 25.778], [6.911, 2.904, 23.768], [0.019, 2.94, 20.152], [3.836, 0.85, 18.3], [6.057, 9.14, 17.799], [10.602, 8.808, 15.328], [8.786, 8.455, 18.33], [10.068, 5.974, 14.965], [-0.084, 6.356, 20.072], [1.321, 3.058, 17.544], [8.007, 2.903, 20.268], [1.262, 6.138, 15.374], [9.635, 1.41, 18.316], [2.972, 6.341, 20.204], [6.425, 5.37, 15.788], [2.338, 7.312, 14.47], [2.718, 2.883, 20.112], [10.15, 2.908, 17.53], [5.138, 9.919, 20.222], [3.056, 9.96, 17.542], [1.941, 4.632, 15.223], [7.594, 9.754, 17.966], [1.077, 6.174, 12.652], [4.875, 5.734, 15.331], [5.204, 4.948, 18.664], [7.885, 8.76, 15.864], [7.518, 5.74, 14.508], [8.957, 6.116, 13.72], [9.082, 8.976, 14.622], [9.677, 2.824, 15.928], [7.669, 5.114, 11.632], [7.66, 5.874, 19.808], [2.614, 9.908, 20.216]]}, "run_times": ["melt and quench of 2 cells with the learned potential PET-MAD, 64 runs (175 atoms): 2,237 to 7,540 s each on 4 vCPUs (AMD EPYC, Intel Xeon).", "r²SCAN relaxation, 126 runs (175 atoms): 213 to 1,659 s each on 16 vCPUs (AMD EPYC, Intel Xeon).", "HSE06 single point, 3 runs (175 atoms): 982 to 1,616 s each on 16 vCPUs (AMD EPYC, Intel Xeon)."]}